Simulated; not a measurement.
{"material": "Al0.67Sc0.33N with B on 8.33% of the cation sites, as a (0001) film at -1% biaxial strain", "series": ["Wurtzites with 4 B on cation sites, in a cell of 48 formula units, as a film at -1% strain: the host changes", "Al0.67Sc0.33N with 4 B on cation sites, in a cell of 48 formula units, as a film: the strain changes", "Al0.67Sc0.33N with 4 X on cation sites, in a cell of 48 formula units, as a film at -1% strain: the element X changes", "Al0.67Sc0.33N with n B on cation sites, in a cell of 48 formula units, as a film at -1% strain: the number n changes"], "method": "Plane-wave PAW DFT in our DFT code, with static nuclei, in a neutral periodic cell of 48 formula units, Al28Sc16B4N48. Structures were searched with the learned potential PET-MAD, which also proposed the steps, and relaxed on r²SCAN+rVV10's forces at the k-point (¼, ¼, ¼). Values in r²SCAN, PBEsol and LDA are each relaxed again in that functional, on its own lattice, and HSE06's are single points on the r²SCAN+rVV10 structures. Energies, gaps and charges are taken on four k-points that include Γ, after a search for lower electronic states, which also tries spin in the main method, and in the others if the gap is narrow. A gap is between the last filled and the first empty level there, a defect's included. The smooth cutoff is centred at 570 eV, or 510 eV in HSE06. The film is a bulk cell with no surfaces, whose plane is held at this strain from the same composition's stress-free wurtzite phase (positive is tensile). Its height is free. The cations are in one fixed quasi-random arrangement. Coordinations are Hoppe's effective ones, with their weighted bond lengths. The dopants' and vacancies' sites aren't searched again in the reversed state, so it can differ in energy. Uniform reversal is a climbing elastic band on which the columns of atoms along c are held in step. The atoms are otherwise free. A barrier is its top over the starting state. That top wasn't tested for a second unstable direction, so a lower way may lie beside it. The polarisation is half the charge that a reversal moves along c, by Berry phases. Those phases, and the images' and the reversed state's energies, are at (¼, ¼, ¼). The steepest slope is the field along c at which the band's own path would run downhill throughout. Nothing is relaxed in a field, so it only estimates the intrinsic coercive field. Real films switch by nuclei and moving walls, at lower fields. The free path holds no atoms, and its barrier depends on the cell's size. It was searched with PET-MAD, on which its way between the saddles rests. The other methods have only the saddle that is highest in the main one.", "known_errors": ["The checks against measurements give mean differences, for r²SCAN+rVV10 unless another method is named. Our marks were set beforehand. A value's is in brackets, and changes between compositions or stresses have to be within 50% of their size, with 80% going the right way.", "The polarisation, against the remanent one of AlScN, AlBN, AlYN, AlGdN, GaScN and ZnMgO films: 7% off on 15 values (mark 10%); the changes are 37% off; 6 of 6 go the right way. This met our marks.", "The steepest slope of a uniform reversal's energy against its polarisation, in stress-free cells, against alloy films' coercive fields: 4.0 times as large on 9 values (mark 50%). This missed our marks. In clamped AlScN it's 6 times. Films switch by nuclei and moving walls.", "That slope's relative changes, against those of coercive fields: the changes are 39% off; 12 of 14 go the right way. This met our marks.", "Barriers have no measured values. Other dopants weren't checked, nor the effects of vacancies.", "VASP's r²SCAN+rVV10 differs by 1% on 6 barriers (of 228 meV per formula unit on average).", "In undoped crystals, on 24 barriers (of 409 meV per formula unit on average), the differences from the RPA are 3% for r²SCAN+rVV10, 4% for r²SCAN, 8% for PBEsol, 4% for LDA and 2% for HSE06.", "The free path is searched twice, the second time harder, and the lower sound one is kept. ", "Our DFT code warns that the Berry phases' mesh is coarse, but 2×2×4 k-points changed 7 polarisations by 0.2% at most.", "Another quasi-random arrangement of the dopants changed 12 uniform barriers by 4% on average, and 19 meV per formula unit at most."], "starting_state": {"r²SCAN+rVV10": {"a_A": 3.213, "c_A": 4.981, "c_over_a": 1.551, "mean_u": 0.3979, "least_and_most_buckling_of_a_column_A": [-0.1, 0.83], "volume_per_cation_site_A3": 22.26, "by_element": {"Al": {"coordination": 4.0, "bond_A": 1.894, "bader_charge_e": 2.5}, "Sc": {"coordination": 4.0, "bond_A": 2.079, "bader_charge_e": 1.89}, "B": {"coordination": 2.9, "bond_A": 1.504, "bader_charge_e": 2.25}, "N": {"coordination": 3.1, "bond_A": 1.836, "bader_charge_e": -2.27}}, "mean_stress_in_the_plane_GPa": -3.1}, "gap_eV": {"r²SCAN+rVV10": 2.86, "HSE06": 3.73}}, "uniform_reversal": {"by the layered hexagonal structure": {"motion": "Each buckled layer flattens, and buckles the other way.", "barrier_meV_per_formula_unit": {"r²SCAN+rVV10": 247.1, "r²SCAN": 257.5, "PBEsol": 203.5, "LDA": 197.0, "HSE06": 247.8}, "polarisation_uC_per_cm2": {"r²SCAN+rVV10": 105.1, "r²SCAN": 105.9, "PBEsol": 103.1, "LDA": 103.3}, "steepest_slope_as_a_field_there_and_back_MV_per_cm": {"r²SCAN+rVV10": [22.4, 38.3], "r²SCAN": [22.9, 39.7], "PBEsol": [18.9, 34.1], "LDA": [19.0, 33.1]}, "reversed_state's_energy_meV_per_formula_unit": {"r²SCAN+rVV10": 20.5, "r²SCAN": 19.9, "PBEsol": 17.4, "LDA": 17.6}, "r²SCAN+rVV10": {"anions'_mean_travel_against_the_cations_A": 0.973, "effective_charge_of_an_anion_over_that_travel_e": -3.0, "images": {"charge_switched_uC_per_cm2": [0.0, 4.8, 13.2, 28.6, 51.9, 81.5, 114.5, 144.3, 171.5, 191.7, 202.3, 206.5, 210.3], "energy_meV_per_formula_unit": [0.0, 9.3, 33.8, 80.4, 149.0, 217.5, 246.7, 222.5, 162.1, 99.9, 60.6, 30.4, 20.5], "largest_force_left_eV_per_A": 0.06}}, "top": {"r²SCAN+rVV10": {"a_A": 3.213, "c_A": 4.563, "c_over_a": 1.42, "mean_u": 0.5037, "least_and_most_buckling_of_a_column_A": [-0.42, 0.39], "volume_per_cation_site_A3": 20.39, "by_element": {"Al": {"coordination": 3.5, "bond_A": 1.851, "bader_charge_e": 2.51}, "Sc": {"coordination": 4.2, "bond_A": 2.048, "bader_charge_e": 1.85}, "B": {"coordination": 3.0, "bond_A": 1.53, "bader_charge_e": 2.22}, "N": {"coordination": 3.1, "bond_A": 1.825, "bader_charge_e": -2.27}}, "mean_stress_in_the_plane_GPa": -22.1}, "gap_eV": {"r²SCAN+rVV10": 1.8, "HSE06": 2.58}}}}, "lowest_free_path_found": {"search": "PET-MAD relaxed 10 paths, towards 1 reversed state. The one that was kept, by its r²SCAN+rVV10 top, began as the route by the layered hexagonal structure, taken by single columns. It has 15 high summits in PET-MAD, of which r²SCAN+rVV10 refined 1.", "barrier_meV_per_formula_unit": {"r²SCAN+rVV10": 52.0, "r²SCAN": 48.9, "PBEsol": 49.7, "LDA": 52.0, "HSE06": 47.5}, "PET-MAD": {"deepest_well_on_the_way_under_both_polar_states_meV_per_formula_unit": 6}, "r²SCAN+rVV10": {"barrier_eV_per_cell": 2.5, "barrier_over_the_lowest_uniform_one": 0.21, "columns_at_the_top": {"under a fifth of the way": 7, "on their way": 3, "over four fifths of the way": 14}}, "top": {"r²SCAN+rVV10": {"a_A": 3.213, "c_A": 5.058, "c_over_a": 1.574, "mean_u": 0.5164, "least_and_most_buckling_of_a_column_A": [-0.78, 0.63], "volume_per_cation_site_A3": 22.61, "by_element": {"Al": {"coordination": 3.9, "bond_A": 1.89, "bader_charge_e": 2.5}, "Sc": {"coordination": 3.9, "bond_A": 2.077, "bader_charge_e": 1.89}, "B": {"coordination": 3.0, "bond_A": 1.502, "bader_charge_e": 2.26}, "N": {"coordination": 3.1, "bond_A": 1.839, "bader_charge_e": -2.27}}, "mean_stress_in_the_plane_GPa": -2.8}, "gap_eV": {"r²SCAN+rVV10": 2.95, "HSE06": 3.81}}}, "changes": {"from": "Al0.67Sc0.33N with B on 8.33% of the cation sites, as a (0001) film at 0% biaxial strain", "the barrier to uniform reversal by the layered hexagonal structure, in meV per formula unit": {"r²SCAN+rVV10": 44.0, "r²SCAN": 44.3, "PBEsol": 41.0, "LDA": 40.8, "HSE06": 43.4, "methods_agree_on_the_sign": "yes"}, "the barrier on the lowest free path found, in meV per formula unit": {"r²SCAN+rVV10": -0.2, "r²SCAN": -0.9, "PBEsol": 0.6, "LDA": 1.2, "HSE06": -0.9, "methods_agree_on_the_sign": "too close to tell"}, "the polarisation that reverses by the layered hexagonal structure, in μC/cm²": {"r²SCAN+rVV10": 7.0, "r²SCAN": 6.8, "PBEsol": 7.6, "LDA": 7.9, "methods_agree_on_the_sign": "yes"}}, "r²SCAN+rVV10_structure_at_the_top_by_the_layered_hexagonal_structure": {"cell_A": [[9.638, 0.0, 0.0], [0.0, 11.129, 0.0], [0.0, 0.0, 9.126]], "fractional_positions": {"Al": "0.0036 0.0181 0.9621; 0.1632 0.2550 0.9914; 0.9962 0.1655 0.2258; 0.9948 0.0136 0.4824; 0.1597 0.2487 0.4552; 0.9894 0.1937 0.7167; 0.1620 0.9262 0.2247; 0.9970 0.5025 0.4867; 0.0006 0.6657 0.7158; 0.1649 0.9308 0.7220; 0.3325 0.1652 0.2208; 0.5067 0.4079 0.2321; 0.5088 0.2468 0.4733; 0.3360 0.4939 0.9701; 0.5057 0.7263 0.9598; 0.5088 0.9145 0.2261; 0.5087 0.7439 0.4871; 0.5134 0.9077 0.7215; 0.8260 0.2519 0.9947; 0.6689 0.1584 0.2221; 0.6786 0.9974 0.4768; 0.8291 0.2569 0.4505; 0.6745 0.1654 0.7245; 0.8481 0.9145 0.2233; 0.6899 0.4927 0.4805; 0.8305 0.7545 0.4793; 0.6817 0.6557 0.7142; 0.8459 0.9186 0.7220", "Sc": "0.1591 0.4283 0.2278; 0.0066 0.4692 0.9032; 0.1469 0.7506 0.9805; 0.1568 0.7625 0.4760; 0.3444 0.9937 0.9699; 0.5044 0.2568 0.9781; 0.3470 0.0036 0.4780; 0.3180 0.1823 0.7269; 0.5130 0.4209 0.7199; 0.3270 0.6694 0.2237; 0.3420 0.4913 0.4739; 0.3202 0.6608 0.7241; 0.6796 0.9888 0.9714; 0.8502 0.4322 0.2019; 0.8357 0.7344 0.9675; 0.6743 0.6648 0.2322", "B": "0.1618 0.4168 0.6635; 0.9981 0.6824 0.2681; 0.7806 0.3970 0.7735; 0.6549 0.4986 0.0085", "N": "0.9997 0.0072 0.2287; 0.1631 0.2385 0.2341; 0.9899 0.1759 0.4799; 0.1569 0.4104 0.4774; 0.0018 0.0226 0.7268; 0.1435 0.2873 0.7220; 0.9957 0.1831 0.9729; 0.1796 0.4135 0.0059; 0.0067 0.5515 0.2361; 0.1346 0.7591 0.2329; 0.9856 0.6668 0.4752; 0.1585 0.9405 0.4775; 0.0404 0.5034 0.6894; 0.1517 0.7688 0.7208; 0.9979 0.6422 0.9237; 0.1583 0.9305 0.9803; 0.3420 0.9981 0.2284; 0.5022 0.2426 0.2283; 0.3337 0.1848 0.4796; 0.5285 0.4081 0.4794; 0.3435 0.9931 0.7269; 0.5123 0.2445 0.7316; 0.3211 0.1727 0.9766; 0.5165 0.4375 0.9795; 0.3500 0.4924 0.2407; 0.5018 0.7563 0.2334; 0.3387 0.6728 0.4827; 0.5242 0.9062 0.4894; 0.3108 0.4724 0.7145; 0.5155 0.7368 0.7250; 0.3329 0.6581 0.9748; 0.5127 0.8870 0.9696; 0.6765 0.9924 0.2307; 0.8319 0.2443 0.2178; 0.6722 0.1625 0.4737; 0.8463 0.4145 0.4522; 0.6779 0.0002 0.7266; 0.8207 0.2753 0.7350; 0.6747 0.1633 0.9837; 0.7915 0.4180 0.9651; 0.6623 0.4893 0.2168; 0.8620 0.7513 0.2375; 0.6725 0.6590 0.4783; 0.8426 0.9185 0.4849; 0.7116 0.4925 0.7047; 0.8328 0.7527 0.7187; 0.6608 0.6309 0.9777; 0.8623 0.9132 0.9717"}}, "run_times": ["one route's r²SCAN+rVV10 relaxations and elastic bands in our DFT code, with starts and steps from PET-MAD (96 atoms): 1,491 s on 8 vCPUs (Intel Xeon).", "a search for paths with PET-MAD, and its r²SCAN+rVV10 saddles in our DFT code, 2 runs (96 atoms): 7,179 to 8,900 s each on 8 vCPUs (AMD EPYC, Intel Xeon).", "r²SCAN+rVV10 single points in our DFT code, with a search for lower electronic states and Bader charges (96 atoms): 648 s on 8 vCPUs (Intel Xeon).", "the phases, bands and saddle relaxed again in r²SCAN, in our DFT code, with steps from PET-MAD (96 atoms): 995 s on 8 vCPUs (Intel Xeon).", "r²SCAN single points in our DFT code, with a search for lower electronic states (96 atoms): 178 s on 8 vCPUs (Intel Xeon).", "the phases, bands and saddle relaxed again in PBEsol, in our DFT code, with steps from PET-MAD (96 atoms): 579 s on 8 vCPUs (Intel Xeon).", "PBEsol single points in our DFT code, with a search for lower electronic states (96 atoms): 51 s on 8 vCPUs (Intel Xeon).", "the phases, bands and saddle relaxed again in LDA, in our DFT code, with steps from PET-MAD (96 atoms): 2,465 s on 8 vCPUs (Intel Xeon).", "LDA single points in our DFT code, with a search for lower electronic states (96 atoms): 66 s on 8 vCPUs (Intel Xeon).", "HSE06 single points in our DFT code, with a search for lower electronic states (96 atoms): 26 s on one H100.", "r²SCAN+rVV10 single points in our DFT code, with a search for lower electronic states and Berry phases (96 atoms): 466 s on 8 vCPUs (AMD EPYC).", "r²SCAN single points in our DFT code, with a search for lower electronic states and Berry phases (96 atoms): 496 s on 8 vCPUs (Intel Xeon).", "PBEsol single points in our DFT code, with a search for lower electronic states and Berry phases (96 atoms): 123 s on 8 vCPUs (Intel Xeon).", "LDA single points in our DFT code, with a search for lower electronic states and Berry phases (96 atoms): 79 s on 8 vCPUs (Intel Xeon)."]}